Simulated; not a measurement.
{"formula": "TiBr2Cl", "space_group": "Amm2", "property": "refractive index and optical absorption", "method": {"name": "r²SCAN+U+rVV10 by independent particles, moved to HSE06's gap, without excitons, local fields, phonons or spin–orbit coupling", "program": "dft", "known_error": "We have no test on magnets, and in our tests on 54 other crystals with direct gaps over 1.2 eV, it missed the refractive index measured below the gap by 3% on average."}, "notes": ["In a magnet one shift for all transitions is crude, and those within an ion's own shell, which colour many such crystals, are missing. Local fields would lower the index and the absorption most for light polarised perpendicular to its chains.", "HSE06 can hold up moments and open a false gap in a compound that is really a metal, as many with one d electron or a mixed valence are.", "The onsets share the error of HSE06's gap. In our tests on 44 magnetic insulators of 3d metals, HSE06 missed the measured gap, mostly an edge of absorption, by 0.7 eV on average, and was usually too wide.", "The remaining notes are on the crystal's structure and ground state.", "In our tests on five chlorides and bromides, the gap in r²SCAN with a U was up to 1.5 eV too narrow.", "r²SCAN+U+rVV10 can choose the wrong magnetic order, or give one to a crystal that really has none.", "A U can give moments to a compound with one d electron that really has none, as it does the metal SrVO₃, and VO₂, whose ions really pair."], "caution": "Some of these results are doubtful; see the notes after them.", "structure": {"cell": {"a": 6.075, "b": 11.164, "c": 6.537}, "sites": [["Ti", "4c", 0.2534, 0, 0], ["Br", "2a", 0, 0, 0.3179], ["Br", "2b", 0.5, 0, 0.6785], ["Br", "4d", 0, 0.1615, 0.8455], ["Cl", "4e", 0.5, 0.1494, 0.1456]], "relaxed_in": "r²SCAN+U+rVV10 (U = 1.4 eV on Ti)", "starting_structure": "a calculated one from the Open Quantum Materials Database"}, "values": {"refractive_index_at_long_wavelengths": 2.04, "electronic_permittivity": 4.15, "refractive_index_at_589_nm": 2.14, "refractive_index_at_589_nm_by_polarisation": {"along a": 2.28, "along b": 2.04, "along c": 2.09}, "birefringence_at_long_wavelengths": 0.194, "birefringence_at_589_nm": 0.24, "abbe_number": null, "onset_of_direct_absorption_at_1_per_μm_eV": 2.51, "onset_above_band_gap_eV": 0.08, "onset_of_direct_absorption_at_10_per_μm_eV": 3.74, "direct_absorption_at_589_nm_per_μm": 0, "efficiency_of_an_ideal_solar_cell_0.5_μm_thick_by_direct_absorption_percent": 6.7}, "ground_state": {"method": "r²SCAN+U+rVV10", "program": "dft", "energy_above_hull_meV_per_atom": 27, "magnetic_order": "antiferromagnetic"}, "notes_on_the_results": {"notes": ["Every transition is moved up by 0.87 eV, which makes the least direct gap 2.43 eV, as in HSE06. That is also its band gap.", "The transition across r²SCAN+U+rVV10's least direct gap is weak: its Kane energy 2|p|²/m is 0.02 eV, as a mean over polarisations (0.01 along a, 0.02 along b and 0.03 along c). Several states lie at each end, and the Kane energy is summed over those at one end. The first transition at that point whose mean Kane energy is 1 eV or more lies 1.68 eV higher.", "Some polarisation reaches 1 per μm at 2.48 eV, but from 2.67 to 3.12 eV none does, and only at 3.66 eV do they all. By axis, it is first reached at 3.66 eV along a, 2.53 eV along b and 2.48 eV along c. In between, the strongest absorption falls back to 0.18 per μm, at 3.48 eV.", "Up to 9 eV, the mean ε₂, smoothed by 0.1 eV, has peaks of 4.9 at 4.2 eV and 4.2 at 6.2 eV.", "The mean index rises by 0.0930 from 656 to 486 nm, for an Abbe number of 12.2, which doesn't count, since the crystal absorbs at or near those wavelengths.", "Sunlight (AM1.5G) offers 7.1 mA/cm² above the band gap of 2.43 eV, of which a film 500 nm thick on a mirror, with no reflection at its front, absorbs 3.4. With only the radiative loss of a perfect absorber with that gap, a film's efficiency would be 6.7%.", "The order of its spins splits polarisations that the given structure makes alike, so the spread of the onsets is unsure, and the birefringence may owe something to that order.", "A weaker band lies below the main absorption, and the onset at 1 per μm may be either's."]}, "run_times": {"this_property": ["HSE06 single point with band energies (16 atoms, 18 k-points, bands at 6 k-points, spin-polarised): 22 s on 16 vCPUs (AMD EPYC).", "r²SCAN+U+rVV10 single point with independent-particle optics (16 atoms, 90 k-points, 45-point k-mesh for the optics, 165 bands, k·p interpolation between the k-points, spin-polarised): 2.5 min on 16 vCPUs (Intel Xeon).", "r²SCAN+U+rVV10 single point with independent-particle optics (16 atoms, 90 k-points, 1 k-point for the optics, 50 empty bands, spin-polarised): 32 s on 16 vCPUs (AMD EPYC).", "Together these used 55 vCPU-minutes."]}}